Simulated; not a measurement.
{"formula": "TlAsS2", "space_group": "P2_1/c", "property": "relaxed structure and ground state", "method": {"name": "LDA", "program": "dft", "in_general": "The crystal is relaxed with density functional theory in a plane-wave PAW code, using LDA, the local density approximation, with spin. DFT starts from a learned potential's guess (PET-MAD or PET-OMat) where that lies near the starting structure, and from the starting structure too where the guess goes far. A few collinear magnetic orders are tried wherever a moment survives, and the relaxation keeps the starting symmetry unless such an order lowers it. All this is at 0 K, for perfectly ordered crystals, without zero-point energy, spin–orbit coupling, a Hubbard U or long-range dispersion forces.", "caveats": ["Spin–orbit coupling, which is left out, may narrow this gap. In our tests on 202 insulators with thallium, pooled over methods from PBE and r²SCAN to hybrids and G₀W₀, it took 0.15 eV off the gap in the median, and up to 1.0.", "Its PAW files were made for PBE, and in tests two programs' LDA formation energies typically differed by 0.01 eV per atom, and by 0.02 in oxides."]}, "values": {"volume_Å3_per_atom": 23.44, "density_g_per_cm3": 6.08, "formation_energy_eV_per_atom": -0.247, "band_gap_eV": 1.07, "least_direct_gap_eV": 1.19, "magnetic_order": "none"}, "structure": {"cell": {"a": 5.906, "b": 11.095, "c": 11.818, "beta": 104.38}, "sites": [["Tl", "4e", 0.1636, 0.1836, 0.0607], ["Tl", "4e", 0.2774, 0.5611, 0.9024], ["As", "4e", 0.2285, 0.669, 0.1859], ["As", "4e", 0.4432, 0.0865, 0.8657], ["S", "4e", 0.1914, 0.5649, 0.6493], ["S", "4e", 0.2562, 0.0426, 0.6747], ["S", "4e", 0.286, 0.6808, 0.3762], ["S", "4e", 0.399, 0.2066, 0.3377]], "relaxed_in": "LDA", "starting_structure": "a measured one from the Crystallography Open Database", "before_relaxation": {"space_group": "P2_1/c", "cell": {"a": 6.114, "b": 11.313, "c": 12.296, "beta": 104.21}, "sites": [["Tl", "4e", 0.1628, 0.1879, 0.0523], ["Tl", "4e", 0.2644, 0.5557, 0.8989], ["As", "4e", 0.227, 0.6649, 0.1948], ["As", "4e", 0.466, 0.0863, 0.8647], ["S", "4e", 0.188, 0.557, 0.651], ["S", "4e", 0.271, 0.039, 0.683], ["S", "4e", 0.285, 0.689, 0.378], ["S", "4e", 0.425, 0.212, 0.333]]}}, "measured": ["Measured at an unlisted temperature: a = 6.114 Å, b = 11.313 Å, c = 12.296 Å and β = 104.21° (Balić-Žunić et al., Neues Jahrbuch für Mineralogie, Abhandlungen 168, 213, 1995; COD 9011731). The relaxed volume is 9.0% smaller. In the measured cell, the relaxed fractional coordinates put every atom within 0.20 Å of its measured place. One Tl atom's nearest Tl in the measured crystal lies at 3.54 Å, and in the relaxed one those two lie 3.33 Å apart. Either the calculation or the measurement may be at fault, since published coordinates are often much less sure than the cell."], "notes_on_the_results": {"notes": ["Relaxed TlAsS₂: space group P2_1/c, 32 atoms in the primitive cell, 23.44 Å³ per atom, 6.08 g/cm³", "Neighbours: Tl1 has 7 S at 2.93 to 3.49 Å and 1 As at 3.33 Å [1 more As at 3.63 Å]. Tl2 has 6 S at 2.88 to 3.45 Å and 1 Tl at 3.33 Å [1 more S at 3.58 Å]. As1 has 3 S (1 at 2.19, 1 at 2.32 and 1 at 2.36 Å) [AsS₃ trigonal pyramid]. As2 has 3 S (1 at 2.22, 1 at 2.31 and 1 at 2.32 Å) and 1 Tl at 3.33 Å. S1 and S3 have 1 As at 2.19 to 2.22 Å and 3 Tl at 2.88 to 3.15 Å. S2 and S4 have 2 As at 2.31 to 2.36 Å (97 to 100° apart) and 4 Tl at 3.06 to 3.58 Å.", "DFT ends in this structure both from the starting structure and from a learned potential's guess.", "Formation energy: −0.247 eV per atom, from hcp Tl (space group P6_3/mmc), grey As (space group R-3m) and orthorhombic S₈ (space group Fddd).", "Magnetism: no moments survive from a start with parallel spins.", "Band gap (LDA): 1.07 eV, indirect, from a point near k = (0.43, 0, −0.23) to Γ. The least direct gap is 1.19 eV, at a point near k = (0.48, 0, −0.15). Spin–orbit coupling, which is left out, may narrow this gap. In our tests on 202 insulators with thallium, pooled over methods from PBE and r²SCAN to hybrids and G₀W₀, it took 0.15 eV off the gap in the median, and up to 1.0. Here k is in the reciprocal axes of the conventional cell."]}, "run_times": {"this_calculation": ["The learned potential PET-MAD, first guess at the structure, which DFT may not use (32 atoms): 12 s on 4 vCPUs (Intel Xeon).", "LDA single point, 2 runs (32 atoms, 12 k-points, spin-polarised): 58 to 59 s each on 4 vCPUs (Intel Xeon).", "LDA single point (32 atoms, 56 k-points): 21 s on 16 vCPUs (Intel Xeon).", "LDA relaxation, 2 runs (32 atoms, 12 k-points): 18 s (8 steps) and 34 s (11 steps) on 16 vCPUs (Intel Xeon).", "LDA single point with band energies, 3 runs (32 atoms, 16 k-points): from 12 s (bands at 41 k-points) to 32 s (bands at 63 k-points) on 16 vCPUs, summing to 64 s.", "Together these used 45 vCPU-minutes."]}}